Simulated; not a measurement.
{"formula": "C3H6N8O3", "space_group": "P2_1/c", "property": "relaxed structure and formation energy", "method": {"name": "r²SCAN+rVV10", "program": "dft", "known_error": "On molecular and organic crystals with hydrogen in our tests, none with a Hubbard U, it put 14 formation energies 0.1 eV per atom below their measured enthalpies, and made volumes 5% too small, on average. Its competing phases and elements may have used any of our builds. Put on one zero, their energies agreed within 0.13 meV per atom in nine of ten, but about one magnetic run in fifty ended in another state."}, "notes": ["The hull is built from a list of measured and predicted phases of these elements, in the same method. Most of those were relaxed by a learned potential and then loosely by DFT, which in a few left the potential's cell as it was.", "The formation energy leaves out zero-point energy, which matters with so much hydrogen, and in our tests those of compounds rich in N–H bonds lay 0.06 to 0.19 eV per atom below their measured enthalpies.", "The cohesive energy is relative to free atoms, and not to free molecules.", "An organic compound can lie far above the hull and still keep, since its bonds change only over high barriers.", "The groups are judged by their atoms' distances, and leave out bonds to metals.", "A label such as C1 counts that element's sites, in the structure's order.", "The formation energy is relative to graphite, H₂ molecules, O₂ molecules and N₂ molecules.", "Our list of phases has no other structure of this formula, so none was compared.", "In a crystal of molecules, the gap in r²SCAN+rVV10 was typically 35 to 45% narrower than by G₀W₀ in our tests."], "values": {"formation_energy_eV_per_atom": -0.039, "energy_above_hull_meV_per_atom": 489, "cohesive_energy_eV_per_atom": 4.24, "band_gap_eV": 2.8, "gap_is_direct": true, "least_direct_gap_eV": 2.8, "density_g_per_cm3": 1.9, "volume_Å3_per_atom": 8.84, "magnetic_order": "none", "covalent_groups_of_non_metals_per_formula_unit": {"C3H2N7O2": 1, "H4NO": 1}, "dimensions_of_bonding": 0, "is_polar": false, "nearest_neighbours_Å": {"H–O": 1.0, "H–N": 1.01, "O–N": 1.29, "C–N": 1.31, "N–N": 1.31}, "neighbours": {"C1 and C3": "2 N at 1.31 to 1.36 Å and 1 C at 1.43 to 1.44 Å", "C2": "1 N at 1.31 Å and 2 C at 1.43 and 1.44 Å", "H1": "1 O at 1.00 Å, facing 1 N at 1.77 Å (O–H···N 159°)", "H2": "1 N at 1.04 Å, facing 1 N at 1.81 Å (N–H···N 157°)", "H3": "1 N at 1.05 Å, facing 1 O at 1.70 Å (N–H···O 172°)", "H4": "1 N at 1.01 Å, facing 1 O at 2.19 Å (N–H···O 138°)", "H5": "1 N at 1.01 Å, facing 1 O at 2.31 Å (N–H···O 143°)", "H6": "1 N at 1.03 Å, facing 1 N at 2.17 Å (N–H···N 144°)", "O1": "2 N at 1.35 and 1.39 Å (111° apart)", "O2": "1 N at 1.29 Å", "O3": "1 H at 1.00 Å and 1 N at 1.41 Å", "N1 and N4": "2 N at 1.31 to 1.34 Å (106 to 112° apart)", "N2 and N5": "1 C at 1.31 Å and 1 O at 1.35 to 1.39 Å (C–N–O 106°)", "N3": "1 O at 1.29 Å, 1 N at 1.34 Å and 1 C at 1.36 Å", "N6": "1 N at 1.33 Å and 1 C at 1.34 Å (N–N–C 106°)", "N7": "2 H at 1.01 Å (116° apart) and 1 C at 1.34 Å", "N8": "3 H (1 at 1.03, 1 at 1.04 and 1 at 1.05 Å) and 1 O at 1.41 Å"}, "lowest_mixture_of_other_formulas": [{"formula": "NH4HCO3", "space_group": "Pccn", "share_of_atoms": 0.375, "formation_energy_eV_per_atom": -0.965, "structure_is_from": "the Materials Project"}, {"formula": "N2", "space_group": "P4_2/mnm", "share_of_atoms": 0.325, "formation_energy_eV_per_atom": -0.047, "structure_is_from": "the Materials Project"}, {"formula": "NH4CH2O2N", "space_group": "Ibam", "share_of_atoms": 0.206, "formation_energy_eV_per_atom": -0.731, "structure_is_from": "the Materials Project"}, {"formula": "C", "share_of_atoms": 0.094}], "energy_above_that_mixture_meV_per_atom": 489}, "measured": ["Measured at 150 K: a = 6.732 Å, b = 17.461 Å, c = 6.663 Å and β = 109.76° (Zhang et al., Journal of the American Chemical Society, 2015; COD 4124271). The relaxed volume is 4.1% smaller. In the measured cell, the relaxed fractional coordinates put every atom but H within 0.14 Å of its measured place, and every H within 0.20 Å. A measured place of H is often rough, above all where it was found with X-rays, which hardly see H and put it too near the atom that it is bonded to.", "Measured: volume 9.21 Å³/atom (150 K, diffraction)."], "structure": {"cell": {"a": 6.716, "b": 17.262, "c": 6.507, "beta": 110.39}, "sites": [["C", "4e", 0.0667, 0.1757, 0.3264], ["C", "4e", 0.0673, 0.0938, 0.294], ["C", "4e", 0.2438, 0.0486, 0.2834], ["H", "4e", 0.2988, 0.1239, 0.8324], ["H", "4e", 0.3199, 0.6117, 0.7296], ["H", "4e", 0.3823, 0.6711, 0.5504], ["H", "4e", 0.4676, 0.1301, 0.298], ["H", "4e", 0.4593, 0.5366, 0.229], ["H", "4e", 0.4937, 0.6864, 0.8272], ["O", "4e", 0.0304, 0.0239, 0.7634], ["O", "4e", 0.3055, 0.7032, 0.2869], ["O", "4e", 0.3986, 0.092, 0.785], ["N", "4e", 0.0408, 0.7046, 0.6836], ["N", "4e", 0.0963, 0.5483, 0.2359], ["N", "4e", 0.107, 0.7217, 0.2182], ["N", "4e", 0.1668, 0.2066, 0.8813], ["N", "4e", 0.1796, 0.5237, 0.748], ["N", "4e", 0.2386, 0.221, 0.3889], ["N", "4e", 0.4408, 0.0729, 0.3096], ["N", "4e", 0.4395, 0.6451, 0.706]], "relaxed_in": "r²SCAN+rVV10", "before_relaxation": {"source": "a measured one from the Crystallography Open Database", "space_group": "P2_1/c", "cell": {"a": 6.732, "b": 17.461, "c": 6.663, "beta": 109.76}, "sites": [["C", "4e", 0.0601, 0.1755, 0.3141], ["C", "4e", 0.0635, 0.0934, 0.2854], ["C", "4e", 0.2409, 0.0489, 0.2774], ["H", "4e", 0.31, 0.1196, 0.811], ["H", "4e", 0.343, 0.6177, 0.733], ["H", "4e", 0.388, 0.6695, 0.568], ["H", "4e", 0.462, 0.123, 0.287], ["H", "4e", 0.476, 0.5429, 0.222], ["H", "4e", 0.497, 0.6795, 0.819], ["O", "4e", 0.029, 0.0237, 0.7603], ["O", "4e", 0.3126, 0.7022, 0.3089], ["O", "4e", 0.3952, 0.0933, 0.7723], ["N", "4e", 0.048, 0.7066, 0.6983], ["N", "4e", 0.0971, 0.5487, 0.239], ["N", "4e", 0.1113, 0.7204, 0.2354], ["N", "4e", 0.1593, 0.2082, 0.8725], ["N", "4e", 0.1822, 0.5228, 0.7495], ["N", "4e", 0.2316, 0.2197, 0.3821], ["N", "4e", 0.437, 0.074, 0.2998], ["N", "4e", 0.4439, 0.6471, 0.7153]]}}, "notes_on_the_results": {"notes": ["DFT reaches this structure both by itself and after a learned potential has taken the relaxation's first steps. No distortion of lower symmetry was looked for, except any that an order of spins or orbitals brings, so the crystal may be unstable against one.", "The strongest bonds, judged by their lengths, form separate C₃H₂O₂N₇ and NH₃OH groups, and the shortest contact between those is H–O at 1.70 Å. Between atoms other than H it is O–O at 2.70 Å.", "No moments survive from a start with parallel spins.", "The band gap is direct, at Γ."]}, "run_times": {"relaxation_and_ground_state": ["The learned potential PET-MAD, first guess at the structure, which DFT may not use (80 atoms): 27 s on 4 vCPUs (Intel Xeon).", "r²SCAN+rVV10 single point, 2 runs (80 atoms, 12 k-points, spin-polarised): 15 to 26 s each on 16 vCPUs (Intel Xeon).", "r²SCAN+rVV10 relaxation, 4 runs (80 atoms): from 18 s (10 k-points, 8 steps) to 52 s (12 k-points, 15 steps) on 16 vCPUs (Intel Xeon), summing to 2.4 min.", "r²SCAN+rVV10 single point with band energies, 2 runs (80 atoms, 16 k-points): 10 s (bands at 5 k-points) and 39 s (bands at 51 k-points) on 16 vCPUs (Intel Xeon).", "Together these used 64 vCPU-minutes."]}}